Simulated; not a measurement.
{"material": "amorphous SiO₂/largely crystalline HfO₂ with an oxide layer of 75% Ga and 25% La", "family": "dipole layers between amorphous silica and largely crystalline hafnia", "design": {"dopant": "Ga", "codopant": "La", "share": 25}, "added_cations_1e14_per_cm2": {"Ga": 5.44, "La": 1.81}, "method": "Learned potentials made this structure. NEP89 quenched the two films, and PET-MAD relaxed them, and then, with every mass set to 25 u, melted the middle of the stack at 5000 K, held it at 3200 K for 4.5 ps, cooled it to 1400 K in 9 ps and then to 100 K, and relaxed it. r²SCAN at 500 eV (PAW, Γ point, dipole correction) then relaxed it for up to 12 steps, towards 0.12 eV/Å. Atoms tagged 0 stayed where the potentials put them, and those tagged 2 moved as one body. The undoped stacks' and crystalline oxides' values were calculated beforehand in the DFT code, with the same PAW files. A threshold shift is the vacuum step of a blank, which is the same stack with a layer of HfO₂, less this stack's.", "check_against_measurements": "This method missed its check: for six elements, differences between mean shifts were 0.32 V off, where 0.25 was allowed and predicting no change gives 0.44. That supports a large change's direction, and not its size. The other quantities are unchecked. No measured shift was compared for Ga.", "limits": "There is no silicon channel, gate metal or fixed charge, and the layer was put at the interface by hand. The potentials have no explicit long-range electrostatics. PET-MAD's energies favour large dipoles more than r²SCAN's do, so it probably exaggerates differences between layers. The slab's free faces can set its gap. The melt's height is fixed by an assumed volume for each oxide, which the added thickness mostly repeats.", "note": "This is one small glass. Its step scatters from glass to glass by 0.6 to 1.2 V, depending on the layer, so only the mean of many is a prediction. A state's shares are as the DFT code divides it among the atoms, and another division would give other shares.", "zero_of_the_shifts": "The blank only adds HfO₂ to HfO₂, which should shift nothing, yet its vacuum step lies 0.26 ± 0.05 V from that of the stack with no layer, for an unknown cause. So the zero of these shifts is unsure by about that much, and those from the blank were mostly more negative than the measured ones. This layer's mean shift is negative from the blank and positive from the stack with no layer, so the calculation doesn't show which way it moves a threshold.", "threshold_shift_of_all_cells_V": {"mean": -0.151, "standard_error": 0.07, "cells": 128, "mean_from_the_stack_with_no_layer": 0.114}, "r2SCAN": {"vacuum_step_hafnia_less_silica_eV": -0.622, "slab_gap_eV": 3.794, "highest_filled_state_shares": {"O": 0.95, "Si": 0.0, "Hf": 0.05, "Ga": 0.0, "La": 0.0}, "lowest_empty_state_shares": {"O": 0.53, "Si": 0.01, "Hf": 0.37, "Ga": 0.07, "La": 0.02}, "threshold_shift_V": -0.294, "largest_force_left_eV_per_angstrom": 0.116, "dopants": {"Ga": {"effective_coordination_number": 4.22, "oxygen_bond_angstrom": 1.866, "share_of_its_oxygens_on_Si": 0.36, "share_of_its_oxygens_on_Hf": 0.59}, "La": {"effective_coordination_number": 6.34, "oxygen_bond_angstrom": 2.501, "share_of_its_oxygens_on_Si": 0.6, "share_of_its_oxygens_on_Hf": 0.53}}, "Si_O_Si_bridges": 42, "oxygens_on_one_Si": 12, "O_O_bonds": 0}, "structure_from_the_learned_potentials": {"cell_angstrom": [10.5, 10.5, 29.0], "elements": "O O O O O O O O O O Si O O Si O Si O Si Si Si O O Si O Si Si O O O O O O O O O Si Si Si Si O O O O Si Si Si Si O O O O O O Si O Si Si Si O Si Si O O O Si O O O O O O O O O Hf O O Hf O O O O Hf Hf O Hf Hf O O O O O O O Hf Hf Hf O O O Hf O O O O Hf O O O O O Hf Hf O O O O Hf O O O Hf Hf O O Hf Hf O O O Hf O Hf O O Hf Hf O Hf O Hf O O O Ga O Ga O O O Ga La O O O Ga O O O La Ga O O Ga", "tags": "11111101011001100110110011000111111010000000110010101101010001010100000021221212222211112112111112211221111222121222221121212211222221111121221111111111111111111111", "positions_angstrom": [[2.084, 4.809, 10.62], [7.372, 3.167, 13.351], [10.087, 10.247, 11.045], [4.91, 9.511, 12.795], [10.067, 4.341, 10.536], [0.13, 1.55, 13.901], [4.453, 9.65, 6.767], [8.867, 0.39, 15.244], [8.537, 1.467, 6.319], [0.622, 7.664, 13.658], [3.246, 5.448, 11.503], [7.376, 3.233, 5.006], [0.946, 4.693, 7.007], [3.823, 3.606, 13.749], [5.852, 0.142, 10.619], [6.876, 3.673, 8.929], [5.668, 2.308, 6.531], [7.664, 8.152, 10.591], [6.198, 10.076, 12.091], [7.638, 4.477, 6.047], [7.518, 4.67, 10.004], [6.975, 2.118, 9.398], [7.037, 1.801, 5.791], [3.736, 7.984, 8.826], [1.474, 1.855, 12.988], [9.714, 10.014, 9.501], [4.227, 7.091, 6.42], [0.634, 2.072, 6.599], [2.06, 8.692, 6.901], [3.083, 8.433, 14.372], [4.035, 4.336, 12.351], [4.323, 6.116, 10.561], [8.276, 9.195, 9.549], [1.122, 2.511, 11.552], [9.848, 4.869, 14.243], [10.15, 5.696, 7.031], [2.198, 7.24, 13.88], [1.544, 3.213, 7.337], [5.978, 0.838, 9.178], [6.539, 0.26, 5.414], [0.088, 8.867, 8.733], [5.784, 6.479, 8.396], [7.687, 3.846, 7.545], [4.573, 2.698, 7.656], [6.441, 1.996, 13.896], [4.934, 7.165, 9.554], [0.469, 8.68, 7.151], [9.09, 5.178, 5.906], [6.086, 7.95, 10.351], [5.279, 3.87, 8.571], [8.618, 6.828, 10.776], [10.352, 9.984, 6.375], [7.501, 8.984, 12.031], [10.376, 0.951, 15.443], [9.738, 0.863, 8.506], [1.031, 3.611, 10.367], [5.798, 6.813, 6.789], [8.965, 5.407, 9.99], [4.536, 1.378, 8.612], [9.944, 0.983, 6.905], [3.575, 8.362, 7.237], [1.992, 6.245, 15.201], [6.461, 5.6, 5.96], [2.353, 2.913, 13.876], [6.073, 9.755, 6.63], [2.218, 0.444, 12.827], [9.519, 5.755, 8.524], [6.605, 8.215, 6.478], [3.15, 3.108, 6.996], [6.627, 10.364, 8.046], [1.504, 2.949, 8.924], [10.481, 7.232, 6.634], [4.652, 1.324, 22.177], [3.002, 1.605, 18.486], [1.15, 8.045, 23.567], [1.148, 9.299, 21.984], [0.469, 2.772, 19.18], [6.399, 5.46, 22.466], [5.299, 2.753, 19.549], [1.152, 6.573, 22.179], [6.398, 4.085, 23.937], [8.146, 9.301, 21.984], [9.9, 5.462, 22.467], [4.652, 2.793, 23.568], [5.386, 4.549, 17.469], [2.768, 8.127, 19.162], [10.323, 6.494, 15.125], [4.085, 6.631, 18.673], [8.15, 6.576, 22.176], [0.259, 1.864, 16.694], [5.404, 0.669, 17.595], [1.153, 4.047, 21.987], [0.793, 10.087, 15.412], [6.557, 0.523, 20.322], [3.621, 5.917, 16.641], [9.664, 6.682, 18.637], [4.64, 0.713, 19.475], [2.902, 1.646, 23.994], [2.9, 4.086, 23.945], [4.436, 9.262, 18.749], [8.291, 10.033, 19.707], [9.895, 1.647, 23.994], [2.902, 6.897, 23.994], [6.418, 5.0, 20.284], [10.353, 7.628, 16.862], [7.148, 7.232, 15.898], [9.94, 5.422, 20.244], [6.399, 9.337, 23.942], [8.15, 1.328, 22.168], [4.65, 6.575, 22.175], [1.316, 9.652, 18.454], [9.898, 0.211, 22.467], [7.171, 3.135, 20.268], [6.399, 6.894, 23.994], [9.9, 6.896, 23.993], [4.656, 9.3, 21.982], [4.647, 4.048, 21.986], [2.9, 0.211, 22.467], [10.496, 4.929, 17.635], [6.659, 9.254, 16.206], [1.149, 1.323, 22.184], [4.566, 4.754, 19.431], [4.652, 8.045, 23.566], [4.01, 4.447, 15.118], [2.9, 9.338, 23.936], [8.15, 2.795, 23.563], [1.298, 0.912, 19.426], [8.291, 0.491, 18.022], [8.15, 4.053, 21.981], [6.404, 1.644, 23.991], [8.149, 8.045, 23.568], [9.898, 4.088, 23.938], [6.402, 0.208, 22.466], [2.79, 8.092, 17.066], [9.975, 0.337, 20.323], [1.181, 4.657, 19.462], [4.675, 9.296, 16.72], [7.936, 6.251, 17.475], [1.15, 2.796, 23.571], [3.836, 0.165, 15.523], [2.901, 5.458, 22.471], [9.895, 9.338, 23.939], [1.232, 6.854, 19.092], [2.881, 5.1, 20.424], [1.12, 8.946, 16.772], [8.636, 8.199, 19.281], [7.199, 4.513, 17.123], [6.978, 5.349, 15.233], [6.439, 1.739, 15.497], [4.833, 2.322, 13.709], [7.399, 0.473, 16.455], [9.653, 9.576, 13.169], [5.103, 7.261, 16.126], [2.868, 4.459, 17.898], [6.895, 0.689, 13.043], [3.501, 10.1, 13.779], [8.131, 3.474, 18.672], [2.865, 0.048, 20.397], [8.432, 3.413, 16.253], [4.104, 2.362, 16.591], [9.788, 3.193, 17.584], [8.671, 7.608, 14.665], [2.671, 6.523, 12.541], [8.244, 4.157, 14.538]]}, "structure_after_r2SCAN": {"cell_angstrom": [10.5, 10.5, 29.0], "elements": "O O O O O O O O O O Si O O Si O Si O Si Si Si O O Si O Si Si O O O O O O O O O Si Si Si Si O O O O Si Si Si Si O O O O O O Si O Si Si Si O Si Si O O O Si O O O O O O O O O Hf O O Hf O O O O Hf Hf O Hf Hf O O O O O O O Hf Hf Hf O O O Hf O O O O Hf O O O O O Hf Hf O O O O Hf O O O Hf Hf O O Hf Hf O O O Hf O Hf O O Hf Hf O Hf O Hf O O O Ga O Ga O O O Ga La O O O Ga O O O La Ga O O Ga", "tags": "11111101011001100110110011000111111010000000110010101101010001010100000021221212222211112112111112211221111222121222221121212211222221111121221111111111111111111111", "positions_angstrom": [[2.128, 4.812, 10.631], [7.495, 3.214, 13.314], [10.115, 10.254, 11.036], [5.015, 9.57, 12.847], [10.105, 4.365, 10.537], [0.237, 1.603, 13.89], [4.453, 9.65, 6.767], [8.984, 0.437, 15.226], [8.537, 1.467, 6.319], [0.711, 7.728, 13.66], [3.286, 5.474, 11.503], [7.376, 3.233, 5.006], [0.946, 4.693, 7.007], [3.928, 3.646, 13.738], [5.882, 0.154, 10.625], [6.876, 3.673, 8.929], [5.668, 2.308, 6.531], [7.682, 8.162, 10.587], [6.277, 10.117, 12.096], [7.638, 4.477, 6.047], [7.538, 4.653, 10.007], [6.976, 2.117, 9.386], [7.037, 1.801, 5.791], [3.736, 7.984, 8.826], [1.57, 1.899, 12.972], [9.726, 10.02, 9.504], [4.227, 7.091, 6.42], [0.634, 2.072, 6.599], [2.06, 8.692, 6.901], [3.178, 8.483, 14.346], [4.116, 4.393, 12.348], [4.354, 6.128, 10.546], [8.287, 9.21, 9.548], [1.168, 2.527, 11.542], [9.964, 4.951, 14.183], [10.15, 5.696, 7.031], [2.282, 7.298, 13.862], [1.544, 3.213, 7.337], [5.978, 0.838, 9.178], [6.539, 0.26, 5.414], [0.088, 8.867, 8.733], [5.784, 6.479, 8.396], [7.687, 3.846, 7.545], [4.573, 2.698, 7.656], [6.562, 2.051, 13.864], [4.948, 7.184, 9.55], [0.469, 8.68, 7.151], [9.09, 5.178, 5.906], [6.103, 7.979, 10.33], [5.279, 3.87, 8.571], [8.619, 6.827, 10.764], [10.352, 9.984, 6.375], [7.541, 8.995, 12.023], [10.494, 0.996, 15.425], [9.738, 0.863, 8.506], [1.064, 3.628, 10.369], [5.798, 6.813, 6.789], [8.98, 5.404, 9.993], [4.536, 1.378, 8.612], [9.944, 0.983, 6.905], [3.575, 8.362, 7.237], [2.098, 6.296, 15.177], [6.461, 5.6, 5.96], [2.457, 2.958, 13.848], [6.073, 9.755, 6.63], [2.341, 0.507, 12.79], [9.519, 5.755, 8.524], [6.605, 8.215, 6.478], [3.15, 3.108, 6.996], [6.627, 10.364, 8.046], [1.504, 2.949, 8.924], [10.481, 7.232, 6.634], [4.785, 1.358, 22.14], [3.141, 1.64, 18.457], [1.283, 8.079, 23.529], [1.28, 9.333, 21.946], [0.618, 2.828, 19.141], [6.532, 5.494, 22.429], [5.433, 2.805, 19.476], [1.285, 6.608, 22.141], [6.531, 4.12, 23.899], [8.279, 9.335, 21.946], [10.032, 5.496, 22.429], [4.785, 2.827, 23.531], [5.538, 4.63, 17.44], [2.899, 8.178, 19.135], [10.427, 6.546, 15.122], [4.212, 6.689, 18.644], [8.282, 6.61, 22.139], [0.378, 1.911, 16.673], [5.568, 0.699, 17.57], [1.286, 4.082, 21.949], [0.92, 10.143, 15.388], [6.689, 0.599, 20.29], [3.738, 5.976, 16.615], [9.794, 6.739, 18.613], [4.768, 0.758, 19.446], [3.034, 1.68, 23.957], [3.032, 4.121, 23.907], [4.558, 9.316, 18.716], [8.417, 10.086, 19.682], [10.028, 1.681, 23.956], [3.034, 6.931, 23.957], [6.551, 5.032, 20.26], [10.485, 7.691, 16.848], [7.256, 7.275, 15.859], [10.078, 5.482, 20.211], [6.532, 9.371, 23.904], [8.283, 1.363, 22.13], [4.783, 6.61, 22.138], [1.451, 9.707, 18.423], [10.03, 0.245, 22.43], [7.299, 3.163, 20.23], [6.531, 6.929, 23.956], [10.032, 6.931, 23.955], [4.789, 9.334, 21.944], [4.78, 4.082, 21.948], [3.032, 0.245, 22.429], [10.624, 4.992, 17.601], [6.775, 9.308, 16.141], [1.282, 1.358, 22.146], [4.709, 4.809, 19.402], [4.784, 8.079, 23.529], [4.125, 4.485, 15.104], [3.033, 9.372, 23.898], [8.283, 2.829, 23.525], [1.428, 0.962, 19.4], [8.419, 0.53, 17.997], [8.283, 4.087, 21.943], [6.537, 1.678, 23.954], [8.282, 8.08, 23.53], [10.031, 4.123, 23.9], [6.535, 0.242, 22.428], [2.92, 8.139, 17.042], [10.106, 0.38, 20.286], [1.321, 4.716, 19.419], [4.8, 9.344, 16.688], [8.088, 6.312, 17.421], [1.283, 2.831, 23.533], [3.942, 0.223, 15.519], [3.034, 5.493, 22.434], [10.028, 9.372, 23.901], [1.372, 6.901, 19.048], [3.019, 5.147, 20.387], [1.255, 9.0, 16.742], [8.76, 8.259, 19.238], [7.343, 4.577, 17.078], [7.109, 5.404, 15.176], [6.571, 1.798, 15.464], [4.953, 2.374, 13.677], [7.509, 0.523, 16.439], [9.708, 9.611, 13.18], [5.22, 7.311, 16.112], [3.016, 4.508, 17.867], [7.017, 0.741, 13.003], [3.582, 10.163, 13.784], [8.261, 3.523, 18.646], [2.995, 0.095, 20.366], [8.577, 3.487, 16.212], [4.262, 2.423, 16.593], [9.92, 3.251, 17.557], [8.788, 7.679, 14.649], [2.713, 6.57, 12.514], [8.378, 4.211, 14.489]]}, "run_times": ["melt and quench of 2 cells with the learned potential PET-MAD, 64 runs (164 atoms): 2,254 to 5,695 s each on 4 vCPUs (AMD EPYC, Intel Xeon).", "r²SCAN relaxation, 128 runs (164 atoms): 129 to 1,368 s each on 16 vCPUs (AMD EPYC, Intel Xeon).", "HSE06 single point, 4 runs (164 atoms): 398 to 776 s each on 16 vCPUs (AMD EPYC)."]}